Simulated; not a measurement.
{"formula": "K2Ni2USe4", "space_group": "P-1", "property": "Bader charges", "method": {"name": "r²SCAN, with Bader's analysis of the density", "program": "our DFT code", "known_error": "In our tests on over 100 crystals, our DFT code's and VASP's mean charges of an element differed by 0.01 e in the median, and by about 0.3 e at most, in perchlorates, where our DFT code's match a calculation with all the electrons."}, "notes": ["Sites are numbered by element in the order of the structure's list, and are given only where an element's atoms differ by 0.05 e or more.", "A Bader charge is not an oxidation state: in a salt it's usually smaller, and in an alloy it also counts how the atoms share the space.", "Our own script averages the atoms' charges, and gives any maximum of the density on a bond between two like atoms of a non-metal or metalloid to those atoms.", "Electrons between the atoms, as in an electride, count as an atom's unless the density has a maximum there.", "The values leave out spin–orbit coupling.", "The remaining notes are on the crystal's structure and ground state.", "A partly filled 5f shell has several states in r²SCAN, and a calculation can end in one that is up to 0.1 eV per atom above the lowest, with another gap and another ranking of the magnetic orders. In our tests, r²SCAN's volumes for metals with moments on uranium ran from 4% too small to 7% too large. An order of the 5f electrons can distort a crystal far more here than it really does: in our tests it strained a cubic one by 3.5%.", "DFT can miss strong correlation in the 5f bands of uranium, so the real states at the Fermi level may be quite different.", "r²SCAN can give a metal moments that are too large, or that the real one lacks, and can choose the wrong order."], "caution": "The crystal's structure or ground state is in some doubt; see the notes after the results.", "structure": {"cell": {"a": 4.021, "b": 7.655, "c": 7.924, "alpha": 109.25, "beta": 90.57, "gamma": 104.93}, "sites": [["K", "2i", 0.1377, 0.2675, 0.5592], ["Ni", "2i", 0.3442, 0.6207, 0.0079], ["U", "1a", 0, 0, 0], ["Se", "2i", 0.1832, 0.4037, 0.179], ["Se", "2i", 0.4761, 0.9467, 0.2332]], "relaxed_in": "r²SCAN", "starting_structure": "a calculated one from the Alexandria database"}, "values": {"mean_charges_e": {"K": 0.8, "Ni": 0.35, "U": 1.89, "Se": -1.05}, "charges_of_unlike_sites_e": {"Se1": -0.97, "Se2": -1.12}, "mean_basin_volumes_Å3": {"K": 21.4, "Ni": 14.0, "U": 20.5, "Se": 32.5}}, "ground_state": {"method": "r²SCAN", "program": "our DFT code", "energy_above_hull_meV_per_atom": 43, "magnetic_order": "ferrimagnetic"}, "notes_on_the_results": {"notes": ["The remaining notes are on the crystal's structure and ground state.", "The crystal's relaxation began in space group C2/m with 9 atoms in the primitive cell, and didn't keep that symmetry.", "The ground state's moments on uranium are the spins alone, without the orbital moments that spin–orbit coupling brings. The real moments on uranium, and their order, may be quite different, and in many such metals they vanish.", "Against the structure on which the magnetic orders were first compared, the lowest one's relaxation strains the crystal by up to 1.0% and shifts atoms by up to 0.14 Å."]}, "run_times": {"this_property": ["Our DFT code, r²SCAN single point with Bader charges, with its SCF unconverged (18 atoms, 240 k-points, spin-polarised): 8.5 min on 16 vCPUs (AMD EPYC).", "Our DFT code, r²SCAN single point with Bader charges (18 atoms, 240 k-points, spin-polarised): 40 min on 32 vCPUs (Intel Xeon).", "Together these used 23 vCPU-hours."]}}